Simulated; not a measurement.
{"formula": "C6H6CuN5", "space_group": "Pmmn", "property": "Seebeck coefficient against doping and temperature", "of": {"carriers": "holes"}, "method": {"name": "Boltzmann equation at a constant relaxation time, on r²SCAN's bands with spin–orbit coupling and without rVV10", "program": "The DFT code and BoltzTraP2 26.3.1", "known_error": "In our only tests with gaps over 1 eV in r²SCAN, on three oxides and TiCoSb, whose gaps reach 2.2 eV, it fell short of all 14 measured coefficients, typically by a third. Our checks add no k-points between the lines that a note describes, so a value can occasionally be off by several times what they show, above all where many bands cross near an edge, as in a supercell."}, "notes": ["Each mass is that of one parabolic band with as many holes and the same conductivity or Seebeck coefficient.", "While one sign of carrier conducts, the coefficient depends on how the relaxation time changes with energy, and not on its length. The second set of values has scattering in proportion to the density of states, which in doped crystals missed measurements by more, nearly always falling short, and sometimes had the wrong sign.", "Doping only moves the Fermi level in the static crystal's bands, which is crude at 10²¹ per cm³. Phonon drag and polarons are left out, and whether the crystal can be so doped or so heated isn't calculated.", "The remaining notes are on the crystal's structure and ground state.", "The gap in r²SCAN+rVV10 is typically 20 to 30% too narrow, by our tests."], "caution": "Some of these results are doubtful; see the notes after them.", "values": {"net_doping_per_cm3": [1e+18, 1e+19, 1e+20, 1e+21], "seebeck_coefficient_microvolt_per_K": {"300 K": [735, 537, 339, 142], "600 K": [778, 580, 381, 179], "900 K": [800, 601, 403, 201]}, "seebeck_coefficient_with_scattering_by_density_of_states_microvolt_per_K": {"300 K": [710, 512, 315, 128], "600 K": [764, 566, 367, 167], "900 K": [789, 590, 391, 190]}, "seebeck_coefficient_by_axis_microvolt_per_K": {"a": {"300 K": [739, 541, 343, 147], "600 K": [782, 584, 385, 183], "900 K": [802, 604, 405, 204]}, "b": {"300 K": [714, 516, 320, 135], "600 K": [773, 574, 376, 178], "900 K": [805, 606, 408, 209]}, "c": {"300 K": [720, 522, 323, 120], "600 K": [758, 560, 361, 157], "900 K": [782, 584, 385, 183]}}, "conductivity_over_relaxation_time_1e18_per_ohm_m_s": {"300 K": [0.0059, 0.059, 0.59, 5.6], "600 K": [0.0046, 0.046, 0.46, 4.2], "900 K": [0.0033, 0.033, 0.33, 3.0]}, "conductivity_over_relaxation_time_by_axis_1e18_per_ohm_m_s": {"a": {"300 K": [0.014, 0.14, 1.4, 14], "600 K": [0.011, 0.11, 1.1, 11], "900 K": [0.0084, 0.084, 0.83, 7.7]}, "b": {"300 K": [0.00055, 0.0054, 0.053, 0.46], "600 K": [0.00038, 0.0038, 0.038, 0.34], "900 K": [0.00028, 0.0028, 0.028, 0.25]}, "c": {"300 K": [0.0031, 0.031, 0.3, 2.7], "600 K": [0.0021, 0.021, 0.2, 1.8], "900 K": [0.0014, 0.014, 0.13, 1.2]}}, "fermi_level_below_the_valence_band_top_eV": {"300 K": [-0.16, -0.1, -0.04, 0.04], "600 K": [-0.37, -0.25, -0.13, 0.0], "900 K": [-0.61, -0.43, -0.25, -0.06]}, "conductivity_mass_in_electron_masses": {"300 K": [4.8, 4.8, 4.8, 5.0], "600 K": [6.1, 6.1, 6.2, 6.7], "900 K": [8.4, 8.4, 8.5, 9.3]}, "seebeck_mass_in_electron_masses": {"300 K": [6.5, 6.5, 6.4, 5.7], "600 K": [4.5, 4.5, 4.5, 4.0], "900 K": [3.6, 3.6, 3.5, 3.2]}, "highest_power_factor_over_relaxation_time_1e10_W_per_m_K2_s": {"300 K": 12, "600 K": 14, "900 K": 12}, "doping_at_that_power_factor_per_cm3": {"300 K": 7e+20, "600 K": 9e+20, "900 K": 1e+21}, "seebeck_coefficient_at_that_power_factor_microvolt_per_K": {"300 K": 175, "600 K": 193, "900 K": 201}, "gap_of_these_bands_eV": 3.47}, "structure": {"origin_choice": 2, "cell": {"a": 7.444, "b": 10.168, "c": 5.455}, "sites": [["Cu", "2a", 0.25, 0.25, 0.1265], ["C", "4e", 0.25, 0.0363, 0.526], ["C", "4e", 0.25, 0.5452, 0.7416], ["C", "4f", 0.5994, 0.25, 0.8174], ["N", "2b", 0.25, 0.75, 0.3016], ["N", "4e", 0.25, 0.1029, 0.3545], ["N", "4f", 0.041, 0.25, 0.913], ["H", "4e", 0.25, 0.0177, 0.9043], ["H", "8g", 0.1303, 0.6073, 0.7431]], "relaxed_in": "r²SCAN+rVV10", "starting_structure": "a measured one from the Crystallography Open Database"}, "ground_state": {"method": "r²SCAN+rVV10", "program": "dft", "energy_above_hull_meV_per_atom": 281, "magnetic_order": "none"}, "notes_on_the_results": {"notes": ["The bands have a gap of 3.47 eV, against a gap of 3.48 eV without spin–orbit coupling.", "Within 0.3 eV of their top, the valence bands have maxima at Γ (one valley), at the zone-boundary point k = (0, 0.5, 0) (one valley, 0.02 eV lower) and at Γ (one valley, 0.22 eV lower). Here k is in the reciprocal axes of the conventional cell. Valleys with a barrier of under 15 meV between them count as one. Where two bands cross, the interpolation can make the crossing look like a valley.", "The sums count the calculated bands' states within 1.2 eV of the band edges, with BoltzTraP2's limit on the Fermi function's argument (fd._FD_XMAX) set to 60. For the second set, our script finds the mean squared velocity at each energy in bins of 0.005 meV, on up to eight randomly shifted k-meshes.", "BoltzTraP2 interpolated the bands from 402 k-points that symmetry leaves distinct, and misses further points near the edges by about 1 meV. The crystal's lattice planes lie up to 10.2 Å apart, so each k-point near a band edge was put on a line of 12 across the zone, at right angles to those planes. As a check, the sums were repeated with lines of half as many, and with a Fourier series that is smoother from one line to the next, each time with other random shifts. That changes the given tables of Seebeck coefficients and conductivities by 1% or less, with a coefficient's size taken as at least 86 μV/K and at most 500.", "The values without an axis are for grains of all orientations side by side. It can conduct under 5% as well along b as it does at best, so the coefficient there is of little use.", "The highest power factor is sought among the dopings of 10¹⁷ to 10²¹ per cm³ that give the coefficient the carriers' own sign, and leave the Fermi level within 0.5 eV of the gap. At 900 K it is still rising at one of those limits.", "The remaining notes are on the crystal's structure and ground state.", "Its volume ends 6% smaller than in the measured structure from which it began. The calculation leaves out thermal and zero-point expansion."]}, "run_times": {"this_property": ["r²SCAN single point (36 atoms, 24 k-points): 16 s on 4 vCPUs (AMD EPYC).", "r²SCAN single point (36 atoms, 96 k-points): 11 s on 16 vCPUs (AMD EPYC).", "r²SCAN single point with band energies (36 atoms, 24 k-points, bands at 57 k-points): 11 s on 16 vCPUs (AMD EPYC).", "r²SCAN single point with band energies (36 atoms, 24 k-points, bands at 4 k-points): 13 s on 4 vCPUs (AMD EPYC).", "r²SCAN+SOC single point with band energies, 3 runs (36 atoms, 24 k-points): from 25 s (bands at 26 k-points) to 44 s (bands at 107 k-points) on 16 vCPUs (AMD EPYC), summing to 99 s.", "r²SCAN+SOC single point with band energies, 2 runs (36 atoms, 24 k-points): 58 s (bands at 139 k-points) and 1.8 min (bands at 138 k-points) on 16 vCPUs (Intel Xeon).", "BoltzTraP2, band interpolation and Boltzmann transport, 3 runs (36 atoms, 20 bands): from 19 s to 20 s (both of those: 402 irreducible k-points) on 4 vCPUs (AMD EPYC), summing to 59 s.", "BoltzTraP2, band interpolation and search for valleys (36 atoms, 20 bands, 131 irreducible k-points): 2 s on 4 vCPUs (Intel Xeon).", "Together these used 83 vCPU-minutes."]}}